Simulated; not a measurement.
{"formula": "Sr2PdZnAl6", "space_group": "R-3", "property": "orbital make-up of the electronic states", "method": {"name": "r²SCAN, with Löwdin's projections of the states", "program": "our DFT code", "known_error": "In our tests on 61 crystals, our DFT code and VASP agreed within 0.05 eV on a centre and 1 point on a share nine times in ten, but another choice of orbitals often changes a share by 10 to 60% of itself, and typically moves a centre by 0.1 eV, or by 0.3 for an early metal's d and 0.7 for a metal's p."}, "notes": ["Our DFT code projects the states on free atoms' orbitals, made orthogonal by Löwdin's method, and our own script averages over energy, so counts and shares are approximate.", "A shell's centre is the mean energy of the middle 80% of its filled states, over all its element's atoms, and its marks are the means around their 10% and 90% points. Its count includes its share of the bonds, so a formally empty shell has one too.", "In our tests against measurement (in arXiv:1505.05245 and arXiv:2007.11150), r²SCAN put the d states of Zn and Cd 1.6 to 3.2 eV too high.", "Energies are from the Fermi level, and states are counted down to −12 eV, or −17 for Zn 3d and Al 3p. A shell may have gaps between its marks, so its centre is a mean and needn't be a level. Weight in a distant band can pull a mark far out, and the centre too.", "Densities of states are of both spins, and are converged to about 5%, except beside narrow peaks and in dips. Those at the Fermi level are averaged over about 0.1 eV, so beside a steep edge they take in its tail.", "The rest of the states lies in shells that aren't named, such as most elements' outer s, or in no orbital, as between the atoms. Most metals' empty p shells aren't projected on, so their neighbours' counts and shares take in part of that weight.", "The empty d shell of Sr is projected on for the shares, and not for the counts.", "The d shell of Sr is wide enough to take in part of the neighbours' states, so its weight at the Fermi level can be too high."], "structure": {"cell": {"a": 6.611, "c": 17.317}, "sites": [["Sr", "6c", 0, 0, 0.1902], ["Pd", "3a", 0, 0, 0], ["Zn", "3b", 0, 0, 0.5], ["Al", "18f", 0.0552, 0.2548, 0.6267]], "relaxed_in": "r²SCAN", "starting_structure": "a calculated one from the Alexandria database"}, "values": {"filled_shells": {"Pd 4d": {"electrons_per_atom": 9.4, "centre_eV": -4.53, "lower_mark_eV": -5.7, "upper_mark_eV": -3.1}, "Zn 3d": {"electrons_per_atom": 9.9, "centre_eV": -7.71, "lower_mark_eV": -7.9, "upper_mark_eV": -7.5}, "Al 3p": {"electrons_per_atom": 2.5, "centre_eV": -3.38, "lower_mark_eV": -7.4, "upper_mark_eV": -0.9}}, "states_at_the_fermi_level_per_eV_per_atom": 0.2, "mean_states_per_eV_per_atom_in_ranges_from_the_fermi_level": {"−1.5 to 0 eV": 0.33, "−0.3 to 0 eV": 0.21, "0 to 0.3 eV": 0.26, "0 to 1.5 eV": 0.46}, "shares_at_the_fermi_level_percent": {"Al 3p": 51, "Sr 4d": 23, "Pd 4d": 3, "Zn 3d": 1, "the rest": 23}, "states_at_the_fermi_level_per_eV_per_atom_of_its_element": {"Sr 4d": 0.23, "Pd 4d": 0.061, "Zn 3d": 0.012, "Al 3p": 0.17}}, "ground_state": {"method": "r²SCAN", "program": "our DFT code", "energy_above_hull_meV_per_atom": 93, "magnetic_order": "none"}, "notes_on_the_results": {"notes": ["Within 1.5 eV of the Fermi level the density of states, per eV and atom and averaged over about 0.1 eV, is highest (0.65) at +1.40 eV. Within 1.5 eV of the Fermi level it is lowest (0.20) at +0.05 eV."]}, "run_times": {"this_property": ["Our DFT code, r²SCAN single point with density of states, 2 runs (10 atoms, 7×7×7 k-mesh, 12×12×12 k-mesh for the density of states): 14 to 23 s each on 16 vCPUs (AMD EPYC).", "Of these, the runs added for the analysis of the shells (methods run: r²SCAN) used 6.1 vCPU-minutes.", "Of these, the runs added for the analysis of the Fermi level (methods run: r²SCAN) used 3.7 vCPU-minutes.", "A calculation may also rest on runs that weren't added for it."]}}